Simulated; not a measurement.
{"material": "amorphous Ge₃₁Ga₉Se₃₃Te₂₇", "family": "selector and phase-change alloys", "design": {"base": "Se", "second": "Ge", "second_percent": 31, "third": "Ga", "third_percent": 9, "fourth": "Te", "fourth_percent": 27}, "nominal_atomic_percent": {"Ga": 9.0, "Ge": 31.0, "Se": 33.0, "Te": 27.0}, "method": "A learned potential (a NEP) cooled 6 melts of about 100 atoms (starting temperature 1200 K) at 0.7 K/ps, under 0.3 GPa, and another, PET-MAD, annealed them. r²SCAN+rVV10 then relaxed each glass's atoms and volume at 0 K. The melts were cooled under a load, which was chosen to bring six trial glasses near their measured densities. So fast a quench leaves more disorder than a real glass has, and the composition may really crystallise or unmix. VASP then calculated the cells in r²SCAN+rVV10 at one k-point, without spin. A cell counts as relaxed if no force is over 0.15 eV/Å. A learned potential proposes how the ions follow a strain or a field, and directions in which it slides are pinned. That can leave one cell's modulus a fifth too high. The moduli are Voigt's averages, an upper bound. Neighbours are counted within 0.4 Å of the sum of their covalent radii but not across four-membered rings, and their means are over the atoms. The mean bond length averages each kind of bond's median. The formation energy is from the elements' crystals and molecules, whose runs had their own cutoff and k-meshes, with no correction. The electrons' responses are plain r²SCAN's. The spectrum is of independent electrons on a finer mesh, with the empty bands raised by HSE06's shift. Tauc's line is fitted where α is 100,000 to 400,000 per cm. The index is at 1550 nm, from that spectrum alone. The index leaves out the defects' absorption, below the Tauc gap or under 0.25 eV in r²SCAN. A nearly gapless cell's index can be a fifth from the others'.", "check_against_measurements": {"summary": "Against measurements on chalcogenide films and glasses, this method's mean error, and its root-mean-square error in a change, were: density 3% low and 4% (32 cases, and 1 with no value); Young's modulus 14% low and 20% (32 cases); index 7% high and 11% (18 cases); dielectric constant κ 4% high and 24% (8 cases, and 2 with no value); Tauc gap 22% low and 29% (27 cases). Over amorphous materials of all sorts, they were 1% high and 2% for 50 bond lengths, and 1% high and 13% for 53 coordination numbers. Between like materials the Tauc gap did no better than predicting no change. There were too few cases to judge dielectric constant κ. No formation energy or thermal conductivity was compared.", "properties": {"density": {"bar": "met", "least_change_taken_as_resolved": "10%"}, "Young's modulus": {"bar": "missed, with an error in a change of 20%, against a bar of 13% and 44% for predicting no change", "least_change_taken_as_resolved": "22%"}, "refractive index": {"bar": "missed, with an error in a change of 11%, against a bar of 3.5% and 22% for predicting no change", "least_change_taken_as_resolved": "13%"}, "mean bond length": {"bar": "missed, with an error in a change of 2.7% among films, against a bar of 2% and 22% for predicting no change", "least_change_taken_as_resolved": "4%"}, "mean coordination number": {"bar": "missed, with an error in a change of 13% (15% among films), against a bar of 10% and 69% for predicting no change", "least_change_taken_as_resolved": "17%"}}, "failed": {"Tauc gap, between like materials": "an error in a change of 29%, against a bar of 9% and 24% for predicting no change"}}, "remarks": ["Tauc's line is fitted to the cells' mean r²SCAN spectrum of independent electrons, raised by that much, where α is 100,000 to 400,000 cm⁻¹."], "caution": "Some of these results are doubtful; see the notes after them.", "density_g_per_cm3": {"mean": 4.938, "standard_error": 0.019, "cells": 6}, "youngs_modulus_gpa": {"mean": 24.008, "standard_error": 0.873, "cells": 6}, "refractive_index": {"mean": 3.557, "standard_error": 0.066, "cells": 4}, "static_dielectric_constant": {"mean": 19.077, "standard_error": 1.943, "cells": 3}, "tauc_gap_ev": {"mean": 0.726, "standard_error": 0.034, "cells": 4}, "mean_coordination": {"mean": 2.888, "standard_error": 0.011, "cells": 6}, "mean_bond_length_angstrom": {"mean": 2.532, "standard_error": 0.006, "cells": 6}, "formation_energy_ev_per_atom": {"mean": -0.161, "standard_error": 0.003, "cells": 6}, "reuss_lower_bound_on_youngs_modulus_gpa": 22.148, "neighbours": {"Ga": {"Se": {"number": 2.685, "median_distance_angstrom": 2.421}, "Te": {"number": 1.315, "median_distance_angstrom": 2.642}}, "Ge": {"Ge": {"number": 0.443, "median_distance_angstrom": 2.527}, "Se": {"number": 1.665, "median_distance_angstrom": 2.42}, "Te": {"number": 1.497, "median_distance_angstrom": 2.669}}, "Se": {"Ga": {"number": 0.736, "median_distance_angstrom": 2.421}, "Ge": {"number": 1.563, "median_distance_angstrom": 2.42}, "Te": {"number": 0.02, "median_distance_angstrom": 2.631}}, "Te": {"Ga": {"number": 0.441, "median_distance_angstrom": 2.642}, "Ge": {"number": 1.72, "median_distance_angstrom": 2.669}, "Se": {"number": 0.025, "median_distance_angstrom": 2.631}, "Te": {"number": 0.199, "median_distance_angstrom": 2.821}}}, "spectrum": {"note": "Near and below the gap it includes the defect states that so fast a quench leaves.", "photon_energy_ev": [0.2, 0.7, 1.2, 1.7, 2.2, 2.7, 3.2, 3.7], "epsilon_2": [0.0, 2.277, 3.237, 5.324, 6.996, 8.147, 9.547, 10.388]}, "notes_on_the_results": {"remarks": ["Cell 4 gave no ions' response. The learned potential, which proposes the ions' moves, kept sliding into other minima.", "Cell 4's response to a field is kept, but is doubtful. Its gap in r²SCAN is under 0.25 eV on the spectrum's finer mesh, and defect levels often inflate such a cell's ε∞, which here is 14.9.", "Where a cell's gap on that mesh is over 0.25 eV, ε∞ is 10.2, 11.5, 10.0.", "HSE06's highest filled and lowest empty levels at Γ, which may be a defect's, lie 0.90, 0.86, 0.75, 0.53 eV apart in the cells. It puts the six levels on each side of the gap 0.37 eV further apart, on average, than r²SCAN does.", "The cells' own indices are 3.462, 3.598, 3.445, 3.758, and those cells' mean density is 4.960 g/cm³.", "These cells' mean spectrum absorbs at the index's wavelength (α is about 20,000 cm⁻¹), so that figure is the real part."]}, "run_times": ["melt and quench on a learned NEP in LAMMPS, and an anneal on PET-MAD-S 1.6, 6 runs (96 to 101 atoms): 693 to 752 s each on 4 vCPUs (Intel Xeon).", "r²SCAN+rVV10 relaxation in VASP, 6 runs (96 to 101 atoms): 620 to 1,732 s each on 16 vCPUs (AMD EPYC, Intel Xeon).", "r²SCAN response to a field in VASP, 4 runs (96 to 101 atoms): 2,425 to 6,991 s each on 16 vCPUs (AMD EPYC, Intel Xeon).", "r²SCAN+rVV10 force constants in VASP, 3 runs (96 to 101 atoms): 603 to 810 s each on 16 vCPUs (AMD EPYC, Intel Xeon).", "r²SCAN+rVV10 elastic constants in VASP, 6 runs (96 to 101 atoms): 949 to 1,571 s each on 16 vCPUs (AMD EPYC, Intel Xeon).", "HSE06 levels in VASP, 4 runs (96 to 101 atoms): 174 to 345 s each on 16 vCPUs (AMD EPYC).", "r²SCAN optical spectrum in VASP, 4 runs (96 to 101 atoms): 728 to 965 s each on 16 vCPUs (AMD EPYC).", "r²SCAN+rVV10 force constants in VASP, with no result: 317 s on 16 vCPUs (Intel Xeon)."]}